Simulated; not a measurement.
{"formula": "Rb2LiDyBr6", "space_group": "Fm-3m", "property": "surface energy and band edges", "of": {"face": "(1 1 1)", "termination": "half a plane of Li, with RbBr3 at 1.55 Å beneath it as cut"}, "method": {"name": "r²SCAN+rVV10 on a slab", "program": "our DFT code"}, "notes": ["The cut leaves half of one plane on each side, and a face that ends in a whole plane can have very different values.", "The cut breaks 11.8 Rb–Br (3.84 Å) and 5.9 Li–Br (2.67 Å) bonds per nm², for the two new faces together.", "The slab is bare and stoichiometric. A learned potential (PET-OMat) chose its cut and starting positions, from which r²SCAN+rVV10 relaxed it, with its middle held.", "The remaining notes are on the crystal's structure and ground state.", "Dy is calculated as trivalent, with its 4f electrons held in the core, so their moment and levels are left out. Its PAW file is pslibrary's, regenerated with an added f projector that was set by agreement with VASP.", "The gap in r²SCAN+rVV10 is usually too narrow, but the 4f levels that are left out, above all Pr's and Tb's, can really lie inside a wide gap, and make the real one narrower still."], "caution": "Some of these results are doubtful; see the notes after them.", "structure": {"cell": {"a": 10.848}, "sites": [["Rb", "8c", 0.25, 0.25, 0.25], ["Li", "4a", 0, 0, 0], ["Dy", "4b", 0.5, 0.5, 0.5], ["Br", "24e", 0.246, 0, 0]], "relaxed_in": "r²SCAN+rVV10", "starting_structure": "a measured one from the Crystallography Open Database", "slab": {"atoms": 60, "thickness_A": 18.8, "surface_cell": {"a": 7.67, "b": 13.29, "gamma": 90.0}}}, "values": {"surface_energy_J_per_m2": null, "ionisation_energy_eV": null, "electron_affinity_eV": null}, "ground_state": {"method": "r²SCAN+rVV10", "program": "our DFT code", "energy_above_hull_meV_per_atom": 11, "magnetic_order_without_4f_moments": "none"}, "notes_on_the_results": {"notes": ["More than 3.5 Å below the face, neighbouring atoms move 0.5 Å against each other as the slab relaxes, so it may no longer be a piece of this crystal. So its figures are unreliable, and none is given as a value.", "The remaining notes are on the crystal's structure and ground state.", "The crystal's relaxation began in space group I4/mmm with 10 atoms in the primitive cell, and ended within 0.03 Å of the higher symmetry of space group Fm-3m."], "on_the_method": {"known_error": "None applies, since it gives no value."}}, "run_times": {"this_property": ["The learned potential PET-OMat, first guess at the structure, which DFT may not use (10 atoms): 6 s on 4 vCPUs (AMD EPYC).", "The learned potential PET-OMat, screening and relaxations of candidate slabs, 3 runs (at most 128 atoms): from 61 s (1 face) to 6.1 min (8 faces) on 16 vCPUs (AMD EPYC), summing to 8.3 min.", "Our DFT code, r²SCAN+rVV10 relaxation in a fixed cell, 6 runs (cell with vacuum): from 20 s (30 atoms, 9 k-points, 5 steps) to 50 s (60 atoms, 6 k-points, 8 steps) on 16 vCPUs (AMD EPYC), summing to 3.3 min.", "Our DFT code, r²SCAN+rVV10 single point, 6 runs (cell with vacuum): from 13 s (30 atoms, 9 k-points) to 23 s (60 atoms, 6 k-points) on 16 vCPUs (AMD EPYC), summing to 1.7 min.", "Our DFT code, r²SCAN+rVV10 single point, 5 runs: from 7 s (10 atoms, 42 k-points) to 39 s (30 atoms, 4 k-points, cell with vacuum) on 4 vCPUs, summing to 1.9 min.", "Our DFT code, r²SCAN+rVV10 single point with band energies, 3 runs (cell with vacuum): from 36 s (40 atoms, 9 k-points, bands at 16 k-points) to 62 s (50 atoms, 6 k-points, bands at 14 k-points) on 16 vCPUs (AMD EPYC), summing to 2.5 min.", "Our DFT code, r²SCAN+rVV10 single point with band energies, 2 runs (10 atoms, bands at 1 k-point): 7 s (3×3×3 k-mesh) and 8 s (16 k-points) on 4 vCPUs (AMD EPYC).", "Our DFT code, HSE06 single point, 3 runs: from 14 s (10 atoms, 16 k-points) to 6.2 min (30 atoms, 4 k-points, cell with vacuum) on 16 vCPUs (AMD EPYC), summing to 13 min.", "Together these used 7.8 vCPU-hours.", "These runs were for 3 cuts of its faces together."]}}